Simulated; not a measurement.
{"series": "Fluorite oxides with 4 Ta on cation sites and 4 N on anion sites, in a cell of 32 formula units, stress-free", "what_changes": "the host", "about": "These values are gathered from the members' own records, and the series may have further members that aren't given here. A pair of members is compared in the methods that have both. The methods disagree on it if two put it in opposite orders, each by more than any stated margin, and it's otherwise too close to tell if one is within that margin. Signs are counted likewise. A percentage is null where the mean size is within the margin. Agreement between methods doesn't show that they're right.", "quantities": [{"quantity": "the monoclinic (P2₁/c) phase's energy over the polar phase's, in meV per formula unit", "methods_and_checks": ["DFT, from structures that the learned potential PET-MAD proposed. Each semilocal functional has its own relaxations, and any other method is a single point on those of r²SCAN+rVV10. The nearest checks against measurements follow, for r²SCAN+rVV10. The tetragonal phase's energy over the monoclinic's at 0 K, against the heats of that change in hot HfO2 and ZrO2: 28% too high on 2 values (mark 30%); the change is 98% off. This missed our marks. Whether the dopants with which one lab found a high remanent polarisation (Y, La, Sr, Ba, Nd, Sm and Er) favour polar over monoclinic HfO2, at 6.25%, more than those with a low one (Al, Ga, In, Mg, Co and Ni): 42 of 42 pairs go the right way. This met our marks. The order within either group wasn't tested. Which way HfO2's phases move with more Y, Sr, Ba, Mg or Ce, against experiment: 5 of 6 go the right way. This met our marks. The wrong one is Mg's."], "members": [{"member": "Hf0.5Zr0.5O2", "r²SCAN+rVV10": -51.1, "r²SCAN": -68.0, "PBEsol": -68.6, "LDA": -57.4, "HSE06": -79.4}, {"member": "HfO2", "r²SCAN+rVV10": -59.3, "r²SCAN": -76.5, "PBEsol": -75.2, "LDA": -65.2, "HSE06": -84.7}, {"member": "ZrO2", "r²SCAN+rVV10": -46.2, "r²SCAN": -62.3, "PBEsol": -65.0, "LDA": -53.0, "HSE06": -76.0}], "agreement": {"margin": 2.0, "all methods": {"on_each_member's_sign": {"agree": 3, "disagree": 0}, "on_each_pair's_order": {"agree": 3, "disagree": 0}}, "r²SCAN against r²SCAN+rVV10": {"on_each_member's_sign": {"agree": 3, "disagree": 0}, "on_each_pair's_order": {"agree": 3, "disagree": 0}, "mean_difference": -16.7, "mean_absolute_difference_as_percent_of_the_mean_size": 32.1, "mean_absolute_difference_in_changes_between_members_as_percent_of_their_mean_size": 8.4}, "PBEsol against r²SCAN+rVV10": {"on_each_member's_sign": {"agree": 3, "disagree": 0}, "on_each_pair's_order": {"agree": 3, "disagree": 0}, "mean_difference": -17.4, "mean_absolute_difference_as_percent_of_the_mean_size": 33.3, "mean_absolute_difference_in_changes_between_members_as_percent_of_their_mean_size": 22.1}, "LDA against r²SCAN+rVV10": {"on_each_member's_sign": {"agree": 3, "disagree": 0}, "on_each_pair's_order": {"agree": 3, "disagree": 0}, "mean_difference": -6.33, "mean_absolute_difference_as_percent_of_the_mean_size": 12.1, "mean_absolute_difference_in_changes_between_members_as_percent_of_their_mean_size": 6.9}, "HSE06 against r²SCAN+rVV10": {"on_each_member's_sign": {"agree": 3, "disagree": 0}, "on_each_pair's_order": {"agree": 3, "disagree": 0}, "mean_difference": -27.8, "mean_absolute_difference_as_percent_of_the_mean_size": 53.3, "mean_absolute_difference_in_changes_between_members_as_percent_of_their_mean_size": 33.6}}}, {"quantity": "the tetragonal (P4₂/nmc) phase's energy over the polar phase's, in meV per formula unit", "methods_and_checks": ["DFT, from structures that the learned potential PET-MAD proposed. Each semilocal functional has its own relaxations, and any other method is a single point on those of r²SCAN+rVV10. The nearest checks against measurements follow, for r²SCAN+rVV10. The tetragonal phase's energy over the monoclinic's at 0 K, against the heats of that change in hot HfO2 and ZrO2: 28% too high on 2 values (mark 30%); the change is 98% off. This missed our marks. Whether the dopants with which one lab found a high remanent polarisation (Y, La, Sr, Ba, Nd, Sm and Er) favour polar over monoclinic HfO2, at 6.25%, more than those with a low one (Al, Ga, In, Mg, Co and Ni): 42 of 42 pairs go the right way. This met our marks. The order within either group wasn't tested. Which way HfO2's phases move with more Y, Sr, Ba, Mg or Ce, against experiment: 5 of 6 go the right way. This met our marks. The wrong one is Mg's."], "members": [{"member": "Hf0.5Zr0.5O2", "r²SCAN+rVV10": 54.6, "r²SCAN": 52.6, "PBEsol": 54.3, "LDA": 50.5, "HSE06": 52.5}, {"member": "HfO2", "note": "Its own record lists a doubt. The cell that is listed as tetragonal is so only on average. It has distorted with the cell's own period, and only 61% of the Hf and Zr that could have eight bonds keep them. An undistorted tetragonal phase would lie higher.", "r²SCAN+rVV10": 63.2, "r²SCAN": 57.2, "PBEsol": 59.2, "LDA": 60.8, "HSE06": 52.7}, {"member": "ZrO2", "r²SCAN+rVV10": 33.2, "r²SCAN": 30.2, "PBEsol": 38.8, "LDA": 32.5, "HSE06": 34.3}], "agreement": {"margin": 2.0, "all methods": {"on_each_member's_sign": {"agree": 3, "disagree": 0}, "on_each_pair's_order": {"agree": 2, "disagree": 0, "too_close_to_tell": 1}}, "r²SCAN against r²SCAN+rVV10": {"on_each_member's_sign": {"agree": 3, "disagree": 0}, "on_each_pair's_order": {"agree": 3, "disagree": 0}, "mean_difference": -3.67, "mean_absolute_difference_as_percent_of_the_mean_size": 7.3, "mean_absolute_difference_in_changes_between_members_as_percent_of_their_mean_size": 13.3}, "PBEsol against r²SCAN+rVV10": {"on_each_member's_sign": {"agree": 3, "disagree": 0}, "on_each_pair's_order": {"agree": 3, "disagree": 0}, "mean_difference": 0.433, "mean_absolute_difference_as_percent_of_the_mean_size": 6.6, "mean_absolute_difference_in_changes_between_members_as_percent_of_their_mean_size": 32.0}, "LDA against r²SCAN+rVV10": {"on_each_member's_sign": {"agree": 3, "disagree": 0}, "on_each_pair's_order": {"agree": 3, "disagree": 0}, "mean_difference": -2.4, "mean_absolute_difference_as_percent_of_the_mean_size": 4.8, "mean_absolute_difference_in_changes_between_members_as_percent_of_their_mean_size": 11.3}, "HSE06 against r²SCAN+rVV10": {"on_each_member's_sign": {"agree": 3, "disagree": 0}, "on_each_pair's_order": {"agree": 2, "disagree": 0, "too_close_to_tell": 1}, "mean_difference": -3.83, "mean_absolute_difference_as_percent_of_the_mean_size": 9.1, "mean_absolute_difference_in_changes_between_members_as_percent_of_their_mean_size": 38.7}}}, {"quantity": "the polar phase's gap, in eV", "methods_and_checks": ["DFT, from structures that the learned potential PET-MAD proposed. Each semilocal functional has its own relaxations, and any other method is a single point on those of r²SCAN+rVV10. The gap counts a defect's level. The nearest checks against measurements follow. The HSE06 gap, against a film of Hf0.5Zr0.5O2: 6% too high on 1 value (mark 10%). This met our marks."], "members": [{"member": "Hf0.5Zr0.5O2", "r²SCAN+rVV10": 3.51, "r²SCAN": 3.53, "PBEsol": 3.09, "LDA": 3.07, "HSE06": 4.44}, {"member": "HfO2", "r²SCAN+rVV10": 3.53, "r²SCAN": 3.55, "PBEsol": 3.12, "LDA": 3.09, "HSE06": 4.47}, {"member": "ZrO2", "r²SCAN+rVV10": 3.53, "r²SCAN": 3.55, "PBEsol": 3.1, "LDA": 3.09, "HSE06": 4.47}], "agreement": {"margin": 0.03, "all methods": {"on_each_member's_sign": {"agree": 3, "disagree": 0}, "on_each_pair's_order": {"agree": 0, "disagree": 0, "too_close_to_tell": 3}}, "r²SCAN against r²SCAN+rVV10": {"on_each_member's_sign": {"agree": 3, "disagree": 0}, "on_each_pair's_order": {"agree": 0, "disagree": 0, "too_close_to_tell": 3}, "mean_difference": 0.02, "mean_absolute_difference_as_percent_of_the_mean_size": 0.6, "mean_absolute_difference_in_changes_between_members_as_percent_of_their_mean_size": null}, "PBEsol against r²SCAN+rVV10": {"on_each_member's_sign": {"agree": 3, "disagree": 0}, "on_each_pair's_order": {"agree": 0, "disagree": 0, "too_close_to_tell": 3}, "mean_difference": -0.42, "mean_absolute_difference_as_percent_of_the_mean_size": 11.9, "mean_absolute_difference_in_changes_between_members_as_percent_of_their_mean_size": null}, "LDA against r²SCAN+rVV10": {"on_each_member's_sign": {"agree": 3, "disagree": 0}, "on_each_pair's_order": {"agree": 0, "disagree": 0, "too_close_to_tell": 3}, "mean_difference": -0.44, "mean_absolute_difference_as_percent_of_the_mean_size": 12.5, "mean_absolute_difference_in_changes_between_members_as_percent_of_their_mean_size": null}, "HSE06 against r²SCAN+rVV10": {"on_each_member's_sign": {"agree": 3, "disagree": 0}, "on_each_pair's_order": {"agree": 0, "disagree": 0, "too_close_to_tell": 3}, "mean_difference": 0.937, "mean_absolute_difference_as_percent_of_the_mean_size": 26.6, "mean_absolute_difference_in_changes_between_members_as_percent_of_their_mean_size": null}}}, {"quantity": "the barrier to uniform reversal by the tetragonal structure, in meV per formula unit", "methods_and_checks": ["DFT, from structures that the learned potential PET-MAD proposed. Each semilocal functional has its own relaxations, and any other method is a single point on those of r²SCAN+rVV10. A barrier is its top over the starting state, so it leaves out the larger climb from any lower structure on the way. Barriers have no measured values. The nearest checks against measurements follow, for r²SCAN+rVV10. The steepest slope of a uniform reversal's energy against its polarisation, on the route where it's least, against the coercive fields along c of (111) HfO2 films with Ce, Y or Zr: 7.7 times as large on 5 values (mark 50%). This missed our marks. Films switch by nuclei and moving walls."], "members": [{"member": "Hf0.5Zr0.5O2", "r²SCAN+rVV10": 68.5, "r²SCAN": 62.3, "PBEsol": 68.4, "LDA": 72.1, "HSE06": 62.3}, {"member": "HfO2", "r²SCAN+rVV10": 82.1, "r²SCAN": 74.4, "PBEsol": 79.4, "LDA": 93.5, "HSE06": 71.7}, {"member": "ZrO2", "r²SCAN+rVV10": 47.1, "r²SCAN": 45.0, "PBEsol": 48.6, "LDA": 47.0, "HSE06": 46.2}], "agreement": {"margin": 2.0, "all methods": {"on_each_member's_sign": {"agree": 3, "disagree": 0}, "on_each_pair's_order": {"agree": 3, "disagree": 0}}, "r²SCAN against r²SCAN+rVV10": {"on_each_member's_sign": {"agree": 3, "disagree": 0}, "on_each_pair's_order": {"agree": 3, "disagree": 0}, "mean_difference": -5.33, "mean_absolute_difference_as_percent_of_the_mean_size": 8.1, "mean_absolute_difference_in_changes_between_members_as_percent_of_their_mean_size": 16.0}, "PBEsol against r²SCAN+rVV10": {"on_each_member's_sign": {"agree": 3, "disagree": 0}, "on_each_pair's_order": {"agree": 3, "disagree": 0}, "mean_difference": -0.433, "mean_absolute_difference_as_percent_of_the_mean_size": 2.2, "mean_absolute_difference_in_changes_between_members_as_percent_of_their_mean_size": 12.0}, "LDA against r²SCAN+rVV10": {"on_each_member's_sign": {"agree": 3, "disagree": 0}, "on_each_pair's_order": {"agree": 3, "disagree": 0}, "mean_difference": 4.97, "mean_absolute_difference_as_percent_of_the_mean_size": 7.6, "mean_absolute_difference_in_changes_between_members_as_percent_of_their_mean_size": 32.9}, "HSE06 against r²SCAN+rVV10": {"on_each_member's_sign": {"agree": 3, "disagree": 0}, "on_each_pair's_order": {"agree": 3, "disagree": 0}, "mean_difference": -5.83, "mean_absolute_difference_as_percent_of_the_mean_size": 8.9, "mean_absolute_difference_in_changes_between_members_as_percent_of_their_mean_size": 27.1}}}, {"quantity": "the barrier to uniform reversal across the cation planes, in meV per formula unit", "methods_and_checks": ["DFT, from structures that the learned potential PET-MAD proposed. Each semilocal functional has its own relaxations, and any other method is a single point on those of r²SCAN+rVV10. A barrier is its top over the starting state, so it leaves out the larger climb from any lower structure on the way. Barriers have no measured values. The nearest checks against measurements follow, for r²SCAN+rVV10. The steepest slope of a uniform reversal's energy against its polarisation, on the route where it's least, against the coercive fields along c of (111) HfO2 films with Ce, Y or Zr: 7.7 times as large on 5 values (mark 50%). This missed our marks. Films switch by nuclei and moving walls."], "members": [{"member": "Hf0.5Zr0.5O2", "r²SCAN+rVV10": 134.8, "r²SCAN": 144.0, "PBEsol": 136.9, "LDA": 138.1, "HSE06": 160.2}, {"member": "HfO2", "r²SCAN+rVV10": 150.8, "r²SCAN": 160.2, "PBEsol": 151.5, "LDA": 152.9, "HSE06": 174.9}, {"member": "ZrO2", "r²SCAN+rVV10": 120.1, "r²SCAN": 129.3, "PBEsol": 123.7, "LDA": 124.8, "HSE06": 147.4}], "agreement": {"margin": 2.0, "all methods": {"on_each_member's_sign": {"agree": 3, "disagree": 0}, "on_each_pair's_order": {"agree": 3, "disagree": 0}}, "r²SCAN against r²SCAN+rVV10": {"on_each_member's_sign": {"agree": 3, "disagree": 0}, "on_each_pair's_order": {"agree": 3, "disagree": 0}, "mean_difference": 9.27, "mean_absolute_difference_as_percent_of_the_mean_size": 6.9, "mean_absolute_difference_in_changes_between_members_as_percent_of_their_mean_size": 0.7}, "PBEsol against r²SCAN+rVV10": {"on_each_member's_sign": {"agree": 3, "disagree": 0}, "on_each_pair's_order": {"agree": 3, "disagree": 0}, "mean_difference": 2.13, "mean_absolute_difference_as_percent_of_the_mean_size": 1.6, "mean_absolute_difference_in_changes_between_members_as_percent_of_their_mean_size": 9.4}, "LDA against r²SCAN+rVV10": {"on_each_member's_sign": {"agree": 3, "disagree": 0}, "on_each_pair's_order": {"agree": 3, "disagree": 0}, "mean_difference": 3.37, "mean_absolute_difference_as_percent_of_the_mean_size": 2.5, "mean_absolute_difference_in_changes_between_members_as_percent_of_their_mean_size": 8.5}, "HSE06 against r²SCAN+rVV10": {"on_each_member's_sign": {"agree": 3, "disagree": 0}, "on_each_pair's_order": {"agree": 3, "disagree": 0}, "mean_difference": 25.6, "mean_absolute_difference_as_percent_of_the_mean_size": 18.9, "mean_absolute_difference_in_changes_between_members_as_percent_of_their_mean_size": 10.4}}}, {"quantity": "the barrier on the lowest free path found, in meV per formula unit", "methods_and_checks": ["DFT, from structures that the learned potential PET-MAD proposed. Each semilocal functional has its own relaxations, and any other method is a single point on those of r²SCAN+rVV10. A barrier is its top over the starting state, so it leaves out the larger climb from any lower structure on the way. On a free path the rows of atoms needn't reverse in step, so its barrier depends on the cell's size. The main method is r²SCAN+rVV10. The other methods have only the saddle that is highest in the main one. Barriers have no measured values. The nearest checks against measurements follow, for r²SCAN+rVV10. The steepest slope of a uniform reversal's energy against its polarisation, on the route where it's least, against the coercive fields along c of (111) HfO2 films with Ce, Y or Zr: 7.7 times as large on 5 values (mark 50%). This missed our marks. Films switch by nuclei and moving walls."], "members": [{"member": "Hf0.5Zr0.5O2", "r²SCAN+rVV10": 55.1, "r²SCAN": 58.9, "PBEsol": 54.1, "LDA": 55.0, "HSE06": 64.1}, {"member": "HfO2", "r²SCAN+rVV10": 60.6, "r²SCAN": 64.5, "PBEsol": 58.7, "LDA": 59.2}, {"member": "ZrO2", "r²SCAN+rVV10": 41.3, "r²SCAN": 38.7, "PBEsol": 42.9, "LDA": 40.8, "HSE06": 40.4}]}, {"quantity": "the polarisation that reverses by the tetragonal structure, in μC/cm²", "methods_and_checks": ["DFT, from structures that the learned potential PET-MAD proposed. Each semilocal functional has its own relaxations, and any other method is a single point on those of r²SCAN+rVV10. The nearest checks against measurements follow, for r²SCAN+rVV10. The polarisation by the tetragonal route, against spontaneous ones inferred from Y-doped HfO2 films: 12% off on 3 values (mark 20%). This met our marks. That polarisation, against √3 times the remanent one of (111) HfO2 films with Ce, Y or Zr: 2.1 times as large on 5 values (mark 20%); the changes are 46% off; 2 of 2 go the right way. This missed our marks. A remanent value counts only the part of a film that is polar and switches."], "members": [{"member": "Hf0.5Zr0.5O2", "r²SCAN+rVV10": 54.4, "r²SCAN": 52.3, "PBEsol": 55.1, "LDA": 57.3}, {"member": "HfO2", "r²SCAN+rVV10": 54.6, "r²SCAN": 52.6, "PBEsol": 55.2, "LDA": 57.6}, {"member": "ZrO2", "r²SCAN+rVV10": 53.9, "r²SCAN": 51.9, "PBEsol": 55.0, "LDA": 57.0}], "agreement": {"margin": 0.3, "all methods": {"on_each_member's_sign": {"agree": 3, "disagree": 0}, "on_each_pair's_order": {"agree": 0, "disagree": 0, "too_close_to_tell": 3}}, "r²SCAN against r²SCAN+rVV10": {"on_each_member's_sign": {"agree": 3, "disagree": 0}, "on_each_pair's_order": {"agree": 2, "disagree": 0, "too_close_to_tell": 1}, "mean_difference": -2.03, "mean_absolute_difference_as_percent_of_the_mean_size": 3.7, "mean_absolute_difference_in_changes_between_members_as_percent_of_their_mean_size": 14.3}, "PBEsol against r²SCAN+rVV10": {"on_each_member's_sign": {"agree": 3, "disagree": 0}, "on_each_pair's_order": {"agree": 0, "disagree": 0, "too_close_to_tell": 3}, "mean_difference": 0.8, "mean_absolute_difference_as_percent_of_the_mean_size": 1.5, "mean_absolute_difference_in_changes_between_members_as_percent_of_their_mean_size": 71.4}, "LDA against r²SCAN+rVV10": {"on_each_member's_sign": {"agree": 3, "disagree": 0}, "on_each_pair's_order": {"agree": 1, "disagree": 0, "too_close_to_tell": 2}, "mean_difference": 3.0, "mean_absolute_difference_as_percent_of_the_mean_size": 5.5, "mean_absolute_difference_in_changes_between_members_as_percent_of_their_mean_size": 28.6}}}, {"quantity": "the polarisation that reverses across the cation planes, in μC/cm²", "methods_and_checks": ["DFT, from structures that the learned potential PET-MAD proposed. Each semilocal functional has its own relaxations, and any other method is a single point on those of r²SCAN+rVV10. The nearest checks against measurements follow, for r²SCAN+rVV10. The polarisation by the tetragonal route, against spontaneous ones inferred from Y-doped HfO2 films: 12% off on 3 values (mark 20%). This met our marks. That polarisation, against √3 times the remanent one of (111) HfO2 films with Ce, Y or Zr: 2.1 times as large on 5 values (mark 20%); the changes are 46% off; 2 of 2 go the right way. This missed our marks. A remanent value counts only the part of a film that is polar and switches."], "members": [{"member": "Hf0.5Zr0.5O2", "r²SCAN+rVV10": 67.2, "r²SCAN": 68.6, "PBEsol": 66.8, "LDA": 66.6}, {"member": "HfO2", "r²SCAN+rVV10": 67.8, "r²SCAN": 69.1, "PBEsol": 67.3, "LDA": 67.0}, {"member": "ZrO2", "r²SCAN+rVV10": 65.8, "r²SCAN": 67.2, "PBEsol": 65.4, "LDA": 65.5}], "agreement": {"margin": 0.3, "all methods": {"on_each_member's_sign": {"agree": 3, "disagree": 0}, "on_each_pair's_order": {"agree": 3, "disagree": 0}}, "r²SCAN against r²SCAN+rVV10": {"on_each_member's_sign": {"agree": 3, "disagree": 0}, "on_each_pair's_order": {"agree": 3, "disagree": 0}, "mean_difference": 1.37, "mean_absolute_difference_as_percent_of_the_mean_size": 2.0, "mean_absolute_difference_in_changes_between_members_as_percent_of_their_mean_size": 5.0}, "PBEsol against r²SCAN+rVV10": {"on_each_member's_sign": {"agree": 3, "disagree": 0}, "on_each_pair's_order": {"agree": 3, "disagree": 0}, "mean_difference": -0.433, "mean_absolute_difference_as_percent_of_the_mean_size": 0.6, "mean_absolute_difference_in_changes_between_members_as_percent_of_their_mean_size": 5.0}, "LDA against r²SCAN+rVV10": {"on_each_member's_sign": {"agree": 3, "disagree": 0}, "on_each_pair's_order": {"agree": 3, "disagree": 0}, "mean_difference": -0.567, "mean_absolute_difference_as_percent_of_the_mean_size": 0.8, "mean_absolute_difference_in_changes_between_members_as_percent_of_their_mean_size": 25.0}}}]}